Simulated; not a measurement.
{"material": "amorphous SiO₂/largely crystalline HfO₂ with an oxide layer of 75% Cs and 25% Pb", "family": "dipole layers between amorphous silica and largely crystalline hafnia", "design": {"dopant": "Cs", "codopant": "Pb", "share": 25}, "added_cations_1e14_per_cm2": {"Cs": 5.44, "Pb": 1.81}, "method": "Learned potentials made this structure. NEP89 quenched the two films, and PET-MAD relaxed them, and then, with every mass set to 25 u, melted the middle of the stack at 5000 K, held it at 3200 K for 4.5 ps, cooled it to 1400 K in 9 ps and then to 100 K, and relaxed it. r²SCAN at 500 eV (PAW, Γ point, dipole correction) then relaxed it for up to 12 steps, towards 0.12 eV/Å. Atoms tagged 0 stayed where the potentials put them, and those tagged 2 moved as one body. The undoped stacks' and crystalline oxides' values were calculated beforehand in the DFT code, with the same PAW files. A threshold shift is the vacuum step of a blank, which is the same stack with a layer of HfO₂, less this stack's.", "check_against_measurements": "This method missed its check: for six elements, differences between mean shifts were 0.32 V off, where 0.25 was allowed and predicting no change gives 0.44. That supports a large change's direction, and not its size. The other quantities are unchecked. No measured shift was compared for Cs. No measured shift was compared for Pb.", "limits": "There is no silicon channel, gate metal or fixed charge, and the layer was put at the interface by hand. The potentials have no explicit long-range electrostatics. PET-MAD's energies favour large dipoles more than r²SCAN's do, so it probably exaggerates differences between layers. The slab's free faces can set its gap. The melt's height is fixed by an assumed volume for each oxide, which the added thickness mostly repeats.", "note": "This is one small glass. Its step scatters from glass to glass by 0.6 to 1.2 V, depending on the layer, so only the mean of many is a prediction. A state's shares are as the DFT code divides it among the atoms, and another division would give other shares.", "zero_of_the_shifts": "The blank only adds HfO₂ to HfO₂, which should shift nothing, yet its vacuum step lies 0.26 ± 0.05 V from that of the stack with no layer, for an unknown cause. So the zero of these shifts is unsure by about that much, and those from the blank were mostly more negative than the measured ones.", "threshold_shift_of_all_cells_V": {"mean": -2.036, "standard_error": 0.105, "cells": 127, "mean_from_the_stack_with_no_layer": -1.767}, "r2SCAN": {"vacuum_step_hafnia_less_silica_eV": -0.257, "slab_gap_eV": 3.23, "highest_filled_state_shares": {"O": 0.91, "Si": 0.0, "Hf": 0.03, "Cs": 0.02, "Pb": 0.04}, "lowest_empty_state_shares": {"O": 0.45, "Si": 0.05, "Hf": 0.05, "Cs": 0.14, "Pb": 0.31}, "threshold_shift_V": -1.236, "largest_force_left_eV_per_angstrom": 0.274, "dopants": {"Cs": {"effective_coordination_number": 5.44, "oxygen_bond_angstrom": 3.089, "share_of_its_oxygens_on_Si": 0.57, "share_of_its_oxygens_on_Hf": 0.43}, "Pb": {"effective_coordination_number": 3.51, "oxygen_bond_angstrom": 2.324, "share_of_its_oxygens_on_Si": 0.0, "share_of_its_oxygens_on_Hf": 1.0}}, "Si_O_Si_bridges": 48, "oxygens_on_one_Si": 1, "O_O_bonds": 0}, "HSE06_on_that_structure": {"vacuum_step_hafnia_less_silica_eV": -0.38, "slab_gap_eV": 4.073}, "structure_from_the_learned_potentials": {"cell_angstrom": [10.5, 10.5, 30.0], "elements": "O Si Si O O Si Si O O Si O O Si O O O O O Si O O O O O O O O O Si O O Si O O O Si Si O O O Si O O O Si O O Si O O Si Si Si O Si O O O O Si O O Si Si Si O Si Si O O O O Hf Hf O Hf Hf O O O Hf Hf O O O O O O O O O O Hf O O O Hf Hf Hf O O O O O O Hf O Hf O O O O O O O O O Hf Hf Hf O O O Hf O O O Hf O O Hf Hf Hf O O Hf O O Hf O O Hf O Hf O Cs O O Pb Cs Cs Cs O Cs Cs Pb O", "tags": "1000101111101001001100001010101011101111000010000101110001101010001001101211121122121222121222211212211122211212112222212111111212112122221111221111111111111", "positions_angstrom": [[10.204, 0.07, 9.814], [2.773, 7.508, 5.958], [5.548, 6.995, 6.762], [3.584, 1.217, 7.703], [2.289, 1.617, 9.882], [3.217, 6.475, 8.468], [10.372, 4.884, 10.485], [2.497, 3.169, 11.971], [4.082, 10.255, 10.129], [4.445, 9.963, 11.746], [8.172, 2.546, 9.124], [2.497, 7.604, 7.558], [1.424, 2.256, 11.082], [8.548, 8.969, 5.8], [0.393, 4.509, 6.537], [4.488, 8.285, 11.883], [6.854, 7.806, 7.274], [10.115, 5.268, 8.9], [3.722, 1.126, 9.321], [3.65, 5.703, 12.192], [9.142, 8.653, 8.37], [6.147, 5.694, 6.0], [2.276, 0.732, 5.571], [8.913, 0.657, 7.337], [0.269, 3.201, 10.507], [10.33, 0.14, 5.193], [0.713, 1.076, 11.983], [8.212, 4.478, 7.244], [10.114, 0.004, 11.439], [4.796, 1.503, 5.421], [8.813, 4.44, 11.052], [2.027, 4.667, 6.49], [3.25, 7.022, 9.969], [10.318, 8.993, 11.981], [4.967, 2.121, 9.689], [0.05, 9.358, 8.791], [5.2, 3.691, 9.39], [3.597, 0.136, 12.866], [6.059, 10.327, 11.91], [1.906, 7.666, 12.106], [6.69, 4.342, 6.701], [7.545, 0.778, 5.077], [4.416, 7.71, 5.806], [2.776, 3.269, 6.081], [7.249, 0.655, 11.244], [5.593, 3.934, 7.843], [2.401, 5.958, 5.522], [9.656, 5.201, 7.352], [9.346, 6.672, 6.741], [8.642, 0.315, 11.97], [8.824, 0.057, 5.805], [2.885, 4.584, 11.259], [0.543, 7.738, 11.22], [0.826, 8.261, 9.7], [1.202, 10.078, 5.898], [2.55, 5.073, 7.979], [4.798, 6.534, 8.122], [10.054, 6.466, 11.257], [3.89, 4.386, 9.998], [6.364, 1.635, 5.834], [6.458, 4.311, 10.194], [6.475, 1.238, 7.416], [7.769, 3.379, 10.479], [3.366, 1.736, 6.188], [7.773, 1.135, 8.399], [0.888, 9.844, 7.489], [3.348, 7.196, 11.563], [8.456, 7.984, 7.066], [6.737, 3.186, 5.589], [1.515, 5.242, 10.75], [7.356, 0.196, 9.665], [1.851, 8.677, 5.305], [4.698, 3.635, 20.761], [4.672, 2.201, 24.497], [0.975, 1.794, 19.16], [8.146, 3.211, 20.706], [1.371, 8.615, 20.799], [2.921, 1.053, 24.921], [3.147, 2.263, 20.36], [4.61, 10.152, 19.237], [2.918, 10.118, 23.394], [6.424, 10.117, 23.392], [9.959, 4.588, 21.226], [4.671, 3.454, 22.916], [6.13, 7.636, 20.25], [6.424, 8.744, 24.862], [9.922, 8.743, 24.874], [8.182, 8.706, 22.911], [3.188, 7.483, 20.569], [2.919, 6.305, 24.923], [3.024, 1.022, 17.134], [4.672, 0.729, 23.107], [9.919, 4.863, 23.398], [8.171, 5.982, 23.103], [6.422, 1.052, 24.92], [2.885, 9.945, 21.315], [7.939, 8.495, 20.798], [4.671, 7.452, 24.494], [2.77, 5.843, 19.392], [1.163, 8.706, 22.911], [8.174, 3.456, 22.914], [8.051, 9.676, 19.221], [6.425, 9.997, 21.267], [6.498, 4.536, 21.323], [1.17, 0.733, 23.105], [2.918, 4.865, 23.401], [4.67, 5.979, 23.108], [1.18, 3.138, 20.767], [4.47, 4.84, 19.208], [6.423, 3.494, 24.869], [6.587, 0.478, 17.225], [8.173, 0.732, 23.102], [0.854, 7.056, 19.662], [9.941, 9.56, 21.119], [1.17, 3.454, 22.918], [2.917, 8.745, 24.862], [6.421, 6.304, 24.921], [8.173, 2.199, 24.496], [6.421, 4.866, 23.398], [8.155, 9.734, 16.818], [4.672, 8.704, 22.911], [6.074, 2.251, 20.249], [8.635, 6.955, 19.866], [6.527, 0.59, 19.211], [9.833, 0.12, 17.522], [8.267, 1.677, 19.303], [9.933, 2.036, 21.085], [8.173, 7.452, 24.494], [7.35, 7.917, 16.994], [9.917, 3.492, 24.872], [9.918, 0.514, 19.487], [2.766, 0.754, 18.97], [1.168, 7.453, 24.495], [2.84, 4.66, 21.314], [9.918, 6.3, 24.923], [9.921, 10.114, 23.396], [9.921, 1.048, 24.923], [1.169, 5.98, 23.107], [4.653, 8.86, 20.809], [10.108, 5.932, 17.336], [8.679, 9.645, 15.016], [9.923, 5.547, 19.289], [2.921, 3.494, 24.873], [1.17, 2.199, 24.5], [2.789, 6.703, 17.623], [4.497, 8.81, 16.37], [1.351, 9.738, 19.167], [8.388, 4.287, 19.068], [6.754, 6.256, 18.439], [1.09, 10.387, 14.743], [8.635, 6.928, 14.466], [5.091, 1.791, 14.815], [1.242, 4.452, 19.206], [0.272, 3.033, 16.692], [7.086, 7.28, 10.477], [0.883, 7.701, 17.264], [7.169, 2.26, 11.506]]}, "structure_after_r2SCAN": {"cell_angstrom": [10.5, 10.5, 30.0], "elements": "O Si Si O O Si Si O O Si O O Si O O O O O Si O O O O O O O O O Si O O Si O O O Si Si O O O Si O O O Si O O Si O O Si Si Si O Si O O O O Si O O Si Si Si O Si Si O O O O Hf Hf O Hf Hf O O O Hf Hf O O O O O O O O O O Hf O O O Hf Hf Hf O O O O O O Hf O Hf O O O O O O O O O Hf Hf Hf O O O Hf O O O Hf O O Hf Hf Hf O O Hf O O Hf O O Hf O Hf O Cs O O Pb Cs Cs Cs O Cs Cs Pb O", "tags": "1000101111101001001100001010101011101111000010000101110001101010001001101211121122121222121222211212211122211212112222212111111212112122221111221111111111111", "positions_angstrom": [[10.219, 0.084, 9.804], [2.773, 7.508, 5.958], [5.548, 6.995, 6.762], [3.584, 1.217, 7.703], [2.324, 1.61, 9.909], [3.217, 6.475, 8.468], [10.415, 4.867, 10.468], [2.509, 3.17, 11.995], [4.12, 10.23, 10.067], [4.435, 9.962, 11.694], [8.183, 2.55, 9.101], [2.497, 7.604, 7.558], [1.454, 2.24, 11.112], [8.548, 8.969, 5.8], [0.393, 4.509, 6.537], [4.499, 8.283, 11.87], [6.854, 7.806, 7.274], [10.115, 5.268, 8.9], [3.747, 1.128, 9.318], [3.662, 5.707, 12.196], [9.142, 8.653, 8.37], [6.147, 5.694, 6.0], [2.276, 0.732, 5.571], [8.913, 0.657, 7.337], [0.303, 3.186, 10.519], [10.33, 0.14, 5.193], [0.706, 1.081, 12.003], [8.212, 4.478, 7.244], [10.128, 0.008, 11.433], [4.796, 1.503, 5.421], [8.854, 4.411, 11.044], [2.027, 4.667, 6.49], [3.248, 7.022, 9.96], [10.332, 8.985, 11.91], [4.991, 2.125, 9.689], [0.05, 9.358, 8.791], [5.223, 3.7, 9.396], [3.531, 0.124, 12.772], [6.05, 10.348, 11.894], [1.922, 7.646, 12.082], [6.69, 4.342, 6.701], [7.545, 0.778, 5.077], [4.416, 7.71, 5.806], [2.776, 3.269, 6.081], [7.261, 0.662, 11.244], [5.593, 3.934, 7.843], [2.401, 5.958, 5.522], [9.656, 5.201, 7.352], [9.346, 6.672, 6.741], [8.646, 0.285, 11.984], [8.824, 0.057, 5.805], [2.911, 4.568, 11.265], [0.558, 7.723, 11.194], [0.84, 8.244, 9.669], [1.202, 10.078, 5.898], [2.55, 5.073, 7.979], [4.798, 6.534, 8.122], [10.121, 6.42, 11.244], [3.916, 4.388, 10.005], [6.364, 1.635, 5.834], [6.488, 4.319, 10.188], [6.475, 1.238, 7.416], [7.79, 3.381, 10.457], [3.366, 1.736, 6.188], [7.773, 1.135, 8.399], [0.888, 9.844, 7.489], [3.369, 7.19, 11.541], [8.456, 7.984, 7.066], [6.737, 3.186, 5.589], [1.558, 5.214, 10.716], [7.374, 0.205, 9.669], [1.851, 8.677, 5.305], [4.895, 1.602, 20.055], [4.884, 0.182, 23.78], [1.185, -0.201, 18.385], [8.371, 1.204, 19.988], [1.564, 6.617, 20.078], [3.133, -0.966, 24.204], [3.292, 0.233, 19.791], [4.816, 8.075, 18.531], [3.131, 8.1, 22.676], [6.636, 8.098, 22.674], [10.146, 2.571, 20.492], [4.883, 1.435, 22.198], [6.349, 5.581, 19.607], [6.636, 6.725, 24.144], [10.134, 6.724, 24.156], [8.394, 6.687, 22.193], [3.395, 5.488, 19.838], [3.131, 4.286, 24.205], [3.425, -0.789, 16.628], [4.884, -1.29, 22.389], [10.131, 2.844, 22.68], [8.383, 3.963, 22.385], [6.634, -0.967, 24.203], [3.092, 7.941, 20.579], [8.174, 6.476, 20.08], [4.883, 5.433, 23.776], [2.964, 3.828, 18.744], [1.375, 6.687, 22.193], [8.386, 1.437, 22.196], [8.247, 7.621, 18.486], [6.643, 7.979, 20.54], [6.7, 2.495, 20.584], [1.382, -1.286, 22.387], [3.13, 2.846, 22.683], [4.882, 3.96, 22.39], [1.349, 1.114, 20.059], [4.603, 2.731, 18.437], [6.635, 1.475, 24.151], [6.771, -1.595, 16.531], [8.385, -1.286, 22.384], [1.06, 5.043, 18.95], [10.157, 7.565, 20.374], [1.382, 1.436, 22.2], [3.129, 6.726, 24.144], [6.633, 4.285, 24.203], [8.385, 0.18, 23.778], [6.633, 2.847, 22.68], [8.257, 7.591, 16.106], [4.884, 6.685, 22.193], [6.174, 0.216, 19.437], [8.851, 4.931, 19.144], [6.718, -1.472, 18.526], [9.969, -2.02, 16.77], [8.437, -0.368, 18.646], [10.151, 0.013, 20.357], [8.385, 5.433, 23.776], [7.362, 5.83, 16.395], [10.129, 1.473, 24.154], [10.131, -1.487, 18.694], [2.997, -1.245, 18.407], [1.38, 5.434, 23.777], [3.059, 2.681, 20.596], [10.13, 4.281, 24.205], [10.134, 8.095, 22.678], [10.133, -0.97, 24.205], [1.381, 3.961, 22.389], [4.873, 6.822, 20.111], [10.351, 3.962, 16.595], [8.618, 7.375, 14.264], [10.119, 3.524, 18.538], [3.133, 1.475, 24.156], [1.382, 0.18, 23.782], [2.972, 4.525, 16.877], [4.655, 6.916, 15.613], [1.58, 7.728, 18.43], [8.584, 2.267, 18.345], [6.872, 4.159, 17.85], [1.128, 8.962, 14.611], [8.767, 4.518, 14.154], [5.563, 0.591, 15.133], [1.444, 2.457, 18.52], [2.067, 1.82, 15.778], [7.369, 7.382, 11.146], [1.159, 5.706, 16.553], [7.217, 2.268, 11.502]]}, "run_times": ["melt and quench of 2 cells with the learned potential PET-MAD, 64 runs (157 atoms): 2,016 to 4,639 s each on 4 vCPUs (AMD EPYC, Intel Xeon).", "r²SCAN relaxation, 127 runs (157 atoms): 111 to 1,214 s each on 16 vCPUs (AMD EPYC, Intel Xeon).", "HSE06 single point, 4 runs (157 atoms): 427 to 659 s each on 16 vCPUs (AMD EPYC)."]}